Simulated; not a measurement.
{"formula": "Cu2GeS3", "space_group": "Cc", "property": "the elastic constants, and the bulk, shear and Young's moduli, in a hybrid", "method": {"name": "small strains in a hybrid, starting from the crystal as relaxed in B3LYP", "program": "dft", "run_in": "B3LYP", "as_run": ["The DFT code strained the relaxed crystal in B3LYP. Its stresses are corrected for a coarse k-mesh by runs of r²SCAN."], "in_general": "The crystal is strained slightly along each independent direction, in the hybrid that relaxed it and its own magnetic order. Each cell's atoms are relaxed on a coarse k-mesh, and r²SCAN's change of stress on a fine one corrects for that, except in a magnetic or correlated insulator, or where a strain nearly closes r²SCAN's gap. The moduli are Hill's means at 0 K. The DFT code relaxes the crystal and each strained cell's atoms, and gives the stresses. Our own scripts combine them and fit the constants.", "caveats": ["Those differ slightly, which adds to the error of any difference between the runs, and can by itself fail a check."]}, "notes": ["The DFT code strained the relaxed crystal in B3LYP. Its stresses are corrected for a coarse k-mesh by runs of r²SCAN."], "structure": {"cell": {"a": 6.578, "b": 11.52, "c": 6.571, "beta": 108.44}, "sites": [["Cu", "4a", 0, 0.0865, 0], ["Cu", "4a", 0.0116, 0.2492, 0.4977], ["Ge", "4a", 0.0275, 0.4141, 0.0203], ["S", "4a", 0.3911, 0.0791, 0.1408], ["S", "4a", 0.3888, 0.242, 0.6238], ["S", "4a", 0.3829, 0.4162, 0.122]], "relaxed_in": "B3LYP", "starting_structure": "a calculated one from the Materials Project"}, "values": {"bulk_modulus_in_GPa": 62, "shear_modulus_in_GPa": 34, "Young's_modulus_in_GPa": 86}, "notes_on_the_results": {"notes": ["Elastic constants in GPa (atoms relaxed under strains of about 1%, x along a and y in the plane of a and b): C₁₁ = 115, C₁₂ = 36.9, C₁₃ = 29.9, C₂₂ = 119, C₂₃ = 33.1, C₃₃ = 121, C₄₄ = 30.5, C₅₅ = 27.6, C₆₆ = 37.6, C₁₅ = 9.3, C₂₅ = −13.1, C₃₅ = −2.9, C₄₆ = −11.5.", "A polycrystal, by Hill's mean: bulk modulus 61.6 GPa, shear modulus 33.8 GPa, Young's modulus 85.8 GPa, Poisson's ratio 0.27.", "Held at the hybrid's lattice and not its own, and with its atoms relaxed, r²SCAN gives a bulk modulus of 55.2 GPa and a shear modulus of 34.4 GPa."]}, "run_times": {"this_calculation": ["r²SCAN relaxation in a fixed cell for the elastic constants, 9 runs (12 atoms, 9×9×9 k-mesh): from 2.5 min (7 steps) to 11 min (6 steps) on 16 vCPUs, summing to 43 min.", "B3LYP relaxation in a fixed cell for the elastic constants, 8 runs (12 atoms, 36 k-points, 4 steps): 32 to 86 s each on 16 vCPUs, summing to 6.9 min.", "r²SCAN single point for the elastic constants, 8 runs (12 atoms, 36 k-points): 8 to 22 s each on 4 vCPUs (AMD EPYC), summing to 2.5 min.", "r²SCAN single point for the elastic constants, 8 runs (12 atoms, 9×9×9 k-mesh): 32 s to 2.3 min each on 16 vCPUs, summing to 10 min.", "Together these used 16 vCPU-hours."]}}